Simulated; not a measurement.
{"material": "amorphous SiO₂/largely crystalline HfO₂ with an oxide layer of 50% Al and 50% Be, at 3.6×10¹⁴ cations/cm²", "family": "thinner and thicker dipole layers between amorphous silica and largely crystalline hafnia", "design": {"dopant": "Be", "codopant": "Al", "share": 50, "cations": 4}, "added_cations_1e14_per_cm2": {"Al": 1.81, "Be": 1.81}, "method": "Learned potentials made this structure. NEP89 quenched the two films, and PET-MAD relaxed them, and then, with every mass set to 25 u, melted the middle of the stack at 5000 K, held it at 3200 K for 4.5 ps, cooled it to 1400 K in 9 ps and then to 100 K, and relaxed it. r²SCAN at 500 eV (PAW, Γ point, dipole correction) then relaxed it for up to 12 steps, towards 0.12 eV/Å. Atoms tagged 0 stayed where the potentials put them, and those tagged 2 moved as one body. The undoped stacks' and crystalline oxides' values were calculated beforehand in the DFT code, with the same PAW files. A threshold shift is the vacuum step of a blank, which is the same stack with a layer of HfO₂, less this stack's. The blank's layer has as many cations as this one. What HSE06 adds to the blank is taken from a blank with eight. No cell was tested for whether bonds still join the silica to the hafnia.", "check_against_measurements": "At this dose the method failed its check. With La, Al and Y, mean shifts from the blank were 0.165 V off, where predicting no shift gives 0.166, though the three came out in the measured order. From the stack with no layer, which wasn't the check's zero, they were 0.05 V off. The measured values were interpolated or scaled from other doses, and the other elements and quantities are unchecked at this one. Measured with Al alone, in other stacks: +40 mV for each 10¹⁴/cm² (Suarez-Segovia et al., IEEE Electron Device Letters), and +0.12 V for 0.56 nm of its oxide (Zheng et al., IEEE Transactions on Electron Devices, 2022). No measured shift was compared for Be.", "limits": "There is no silicon channel, gate metal or fixed charge, and the layer was put at the interface by hand. The potentials have no explicit long-range electrostatics. PET-MAD's energies favour large dipoles more than r²SCAN's do, so it probably exaggerates differences between layers. The slab's free faces can set its gap. The melt's height is fixed by an assumed volume for each oxide, which the added thickness mostly repeats.", "note": "This is one small glass. Its step scatters from glass to glass by 0.6 to 1.2 V, depending on the layer, so only the mean of many is a prediction. A state's shares are as the DFT code divides it among the atoms, and another division would give other shares.", "zero_of_the_shifts": "The blank only adds HfO₂ to HfO₂, which should shift nothing, yet its vacuum step lies 0.21 ± 0.05 V from that of the stack with no layer, for an unknown cause. So the zero of these shifts is unsure by about that much, and those from the blank were mostly more negative than the measured ones.", "threshold_shift_of_all_cells_V": {"mean": 0.135, "standard_error": 0.071, "cells": 126, "mean_from_the_stack_with_no_layer": 0.341}, "r2SCAN": {"vacuum_step_hafnia_less_silica_eV": -2.069, "slab_gap_eV": 3.96, "highest_filled_state_shares": {"O": 0.94, "Si": 0.01, "Hf": 0.02, "Al": 0.0, "Be": 0.03}, "lowest_empty_state_shares": {"O": 0.4, "Si": 0.0, "Hf": 0.6, "Al": 0.0, "Be": 0.0}, "threshold_shift_V": 1.376, "largest_force_left_eV_per_angstrom": 0.071, "dopants": {"Al": {"effective_coordination_number": 4.25, "oxygen_bond_angstrom": 1.791, "share_of_its_oxygens_on_Si": 0.33, "share_of_its_oxygens_on_Hf": 0.67}, "Be": {"effective_coordination_number": 3.23, "oxygen_bond_angstrom": 1.57, "share_of_its_oxygens_on_Si": 0.67, "share_of_its_oxygens_on_Hf": 0.5}}, "Si_O_Si_bridges": 43, "oxygens_on_one_Si": 10, "O_O_bonds": 0}, "structure_from_the_learned_potentials": {"cell_angstrom": [10.5, 10.5, 27.0], "elements": "O Si O O Si O O O O O O O Si Si O O Si Si O O Si O O O O O O Si Si O Si Si O Si Si Si O Si O O O Si Si O O O O O Si Si O O Si Si O O O O O O Si O O O O Si O O O O Si O O O O Hf O O Hf O O O O O O O Hf O O O O O O Hf O O O O Hf O O O Hf Hf O O Hf Hf O O O O O O O O Hf O Hf O Hf Hf O Hf O Hf O Hf O Hf Hf O Hf O O Hf O Hf Hf O O Hf O Hf O O Al O O Be Al O Be", "tags": "111010100010011100000100100111111011000101011111000100100001010010110010122222112211112221212122112212111122211111121222122221212111212122211211111111111", "positions_angstrom": [[1.975, 5.414, 9.963], [2.039, 9.226, 13.617], [10.293, 1.494, 10.716], [10.174, 3.996, 5.277], [4.568, 2.469, 11.161], [6.128, 1.006, 5.755], [5.364, 1.621, 10.034], [4.032, 7.667, 8.378], [0.287, 7.834, 7.593], [8.171, 8.088, 7.942], [5.707, 0.129, 12.346], [9.475, 1.37, 5.668], [5.433, 10.312, 6.649], [2.84, 4.125, 9.475], [10.236, 8.855, 9.78], [9.084, 9.793, 11.692], [9.619, 8.668, 8.343], [2.504, 10.096, 6.911], [2.319, 4.42, 5.655], [2.261, 8.677, 6.109], [0.765, 8.012, 6.048], [6.913, 6.985, 10.021], [1.303, 0.606, 6.538], [10.314, 9.224, 5.438], [8.087, 6.868, 12.399], [5.412, 8.695, 6.332], [7.575, 3.194, 5.579], [1.648, 6.556, 11.061], [4.809, 9.36, 12.021], [2.139, 6.121, 12.498], [6.697, 6.864, 11.643], [8.865, 0.851, 11.155], [10.066, 4.046, 9.898], [4.936, 7.294, 7.074], [5.64, 4.342, 13.057], [0.53, 2.937, 10.639], [6.409, 2.52, 7.881], [6.594, 1.3, 8.942], [6.242, 6.45, 7.521], [1.831, 2.852, 9.633], [8.523, 5.543, 8.501], [10.334, 8.801, 11.36], [10.264, 0.127, 6.322], [7.918, 0.987, 9.8], [1.037, 9.259, 12.318], [3.548, 9.296, 13.063], [5.908, 5.474, 11.973], [5.701, 8.018, 12.187], [9.132, 2.937, 5.985], [0.816, 5.0, 5.909], [6.099, 10.469, 8.132], [2.241, 7.871, 10.332], [6.217, 2.586, 6.256], [9.75, 4.507, 8.375], [0.012, 7.082, 11.428], [9.269, 3.171, 7.59], [0.504, 5.069, 7.507], [4.152, 6.164, 6.198], [0.719, 6.55, 5.345], [4.28, 9.403, 10.472], [3.755, 4.588, 6.428], [3.391, 2.101, 12.207], [2.544, 9.824, 8.503], [3.454, 4.271, 7.992], [1.87, 7.888, 14.566], [7.463, 6.754, 8.514], [4.102, 3.869, 10.458], [5.817, 2.889, 12.241], [3.888, 0.28, 6.508], [4.923, 3.544, 5.93], [3.291, 8.693, 9.417], [9.679, 10.195, 7.785], [1.85, 0.69, 17.359], [3.138, 2.515, 19.703], [0.412, 2.507, 19.898], [4.542, 7.756, 20.193], [3.17, 0.758, 21.654], [8.422, 0.759, 21.654], [2.371, 3.419, 13.531], [4.355, 9.454, 16.141], [0.406, 6.003, 19.902], [8.416, 4.258, 21.669], [4.614, 2.556, 16.177], [6.511, 1.387, 14.732], [7.15, 0.916, 17.575], [4.356, 6.101, 16.141], [9.789, 4.254, 20.193], [3.166, 4.255, 21.664], [0.731, 0.752, 21.713], [9.989, 5.757, 16.322], [3.13, 6.001, 19.706], [7.098, 3.958, 17.259], [8.379, 6.001, 19.708], [8.351, 5.952, 17.57], [8.389, 2.517, 19.708], [0.413, 9.502, 19.894], [6.904, 9.367, 16.063], [4.268, 7.765, 18.115], [1.88, 2.506, 21.285], [8.419, 7.754, 21.659], [1.428, 4.955, 14.645], [5.978, 7.761, 21.723], [5.738, 7.774, 16.594], [0.48, 0.895, 15.956], [1.86, 2.526, 15.389], [9.459, 4.248, 18.193], [4.542, 4.258, 20.193], [7.131, 2.509, 21.29], [5.659, 9.506, 19.901], [4.176, 4.315, 13.785], [9.646, 0.747, 17.969], [1.832, 7.726, 17.211], [10.269, 6.908, 14.015], [4.252, 4.285, 18.051], [7.062, 7.807, 18.055], [0.728, 7.755, 21.718], [5.624, 4.442, 15.994], [5.982, 0.758, 21.716], [9.794, 7.752, 20.19], [5.975, 4.258, 21.722], [8.332, 9.512, 17.534], [4.548, 0.76, 20.189], [3.167, 7.754, 21.66], [7.126, 6.007, 21.293], [5.663, 2.51, 19.9], [8.492, 2.532, 17.615], [5.655, 6.009, 19.907], [3.024, 9.48, 17.604], [3.136, 9.505, 19.705], [3.0, 5.974, 17.608], [0.186, 7.654, 15.873], [1.54, 10.448, 14.566], [1.879, 9.502, 21.285], [6.636, 4.271, 14.307], [8.388, 9.505, 19.706], [3.088, 2.564, 17.439], [0.725, 4.253, 21.719], [9.799, 0.754, 20.188], [7.129, 9.506, 21.287], [4.267, 0.752, 18.046], [9.914, 2.709, 16.086], [1.875, 6.002, 21.29], [9.548, 7.748, 17.868], [5.673, 0.631, 16.266], [0.946, 3.42, 12.13], [1.797, 4.32, 17.331], [0.531, 4.223, 16.019], [9.854, 9.542, 15.998], [8.237, 1.599, 12.409], [1.371, 6.365, 13.832], [6.647, 1.394, 13.03], [6.918, 6.202, 16.118], [9.502, 6.716, 12.74]]}, "structure_after_r2SCAN": {"cell_angstrom": [10.5, 10.5, 27.0], "elements": "O Si O O Si O O O O O O O Si Si O O Si Si O O Si O O O O O O Si Si O Si Si O Si Si Si O Si O O O Si Si O O O O O Si Si O O Si Si O O O O O O Si O O O O Si O O O O Si O O O O Hf O O Hf O O O O O O O Hf O O O O O O Hf O O O O Hf O O O Hf Hf O O Hf Hf O O O O O O O O Hf O Hf O Hf Hf O Hf O Hf O Hf O Hf Hf O Hf O O Hf O Hf Hf O O Hf O Hf O O Al O O Be Al O Be", "tags": "111010100010011100000100100111111011000101011111000100100001010010110010122222112211112221212122112212111122211111121222122221212111212122211211111111111", "positions_angstrom": [[1.965, 5.472, 9.846], [2.264, 9.163, 13.566], [10.382, 1.426, 10.521], [10.174, 3.996, 5.277], [4.592, 2.535, 11.115], [6.128, 1.006, 5.755], [5.369, 1.655, 10.009], [4.032, 7.667, 8.378], [0.287, 7.834, 7.593], [8.171, 8.088, 7.942], [5.845, 0.266, 12.286], [9.475, 1.37, 5.668], [5.433, 10.312, 6.649], [2.84, 4.159, 9.452], [10.295, 8.894, 9.765], [9.204, 9.849, 11.701], [9.619, 8.668, 8.343], [2.504, 10.096, 6.911], [2.319, 4.42, 5.655], [2.261, 8.677, 6.109], [0.765, 8.012, 6.048], [6.942, 7.077, 9.996], [1.303, 0.606, 6.538], [10.314, 9.224, 5.438], [8.159, 6.83, 12.344], [5.412, 8.695, 6.332], [7.575, 3.194, 5.579], [1.692, 6.55, 11.006], [4.975, 9.483, 11.934], [2.112, 5.888, 12.392], [6.77, 6.942, 11.602], [8.954, 0.856, 11.03], [10.082, 4.036, 9.892], [4.936, 7.294, 7.074], [5.686, 4.457, 12.92], [0.553, 2.899, 10.579], [6.409, 2.52, 7.881], [6.594, 1.3, 8.942], [6.242, 6.45, 7.521], [1.867, 2.871, 9.601], [8.523, 5.543, 8.501], [10.48, 8.894, 11.346], [10.264, 0.127, 6.322], [7.934, 0.922, 9.739], [1.158, 9.38, 12.356], [3.715, 9.414, 12.965], [5.869, 5.618, 11.852], [5.887, 8.17, 12.172], [9.132, 2.937, 5.985], [0.816, 5.0, 5.909], [6.099, 10.469, 8.132], [2.375, 7.9, 10.428], [6.217, 2.586, 6.256], [9.75, 4.507, 8.375], [0.122, 7.169, 11.406], [9.269, 3.171, 7.59], [0.504, 5.069, 7.507], [4.152, 6.164, 6.198], [0.719, 6.55, 5.345], [4.404, 9.451, 10.404], [3.755, 4.588, 6.428], [3.453, 2.152, 12.175], [2.544, 9.824, 8.503], [3.454, 4.271, 7.992], [2.15, 7.711, 14.319], [7.463, 6.754, 8.514], [4.098, 3.945, 10.448], [5.884, 3.008, 12.117], [3.888, 0.28, 6.508], [4.923, 3.544, 5.93], [3.35, 8.726, 9.414], [9.679, 10.195, 7.785], [2.049, 0.931, 17.285], [3.421, 2.758, 19.36], [0.695, 2.75, 19.555], [4.825, 8.0, 19.85], [3.453, 1.002, 21.311], [8.704, 1.002, 21.312], [2.417, 3.568, 13.402], [4.581, 9.685, 15.801], [0.689, 6.247, 19.56], [8.699, 4.501, 21.326], [4.913, 2.775, 15.946], [6.854, 1.656, 14.553], [7.381, 1.142, 17.322], [4.565, 6.345, 15.82], [10.072, 4.497, 19.851], [3.449, 4.499, 21.321], [1.014, 0.995, 21.37], [10.167, 6.14, 16.142], [3.412, 6.244, 19.363], [7.376, 4.287, 17.07], [8.662, 6.245, 19.365], [8.514, 6.24, 17.272], [8.671, 2.761, 19.365], [0.695, 9.745, 19.552], [7.111, 9.601, 15.768], [4.518, 8.009, 17.778], [2.162, 2.75, 20.943], [8.701, 7.998, 21.316], [1.406, 4.968, 14.596], [6.26, 8.005, 21.38], [5.944, 8.01, 16.254], [0.699, 1.072, 15.858], [2.216, 2.444, 15.182], [9.846, 4.441, 17.782], [4.825, 4.501, 19.85], [7.413, 2.753, 20.948], [5.941, 9.749, 19.559], [4.251, 4.426, 13.672], [9.9, 0.998, 17.656], [2.058, 7.96, 16.97], [10.384, 7.126, 13.892], [4.524, 4.554, 17.711], [7.297, 8.021, 17.725], [1.01, 7.998, 21.375], [5.829, 4.687, 15.811], [6.265, 1.001, 21.373], [10.077, 7.996, 19.848], [6.258, 4.501, 21.379], [8.52, 9.755, 17.235], [4.83, 1.003, 19.847], [3.449, 7.998, 21.318], [7.409, 6.25, 20.951], [5.946, 2.754, 19.558], [8.683, 2.754, 17.287], [5.938, 6.253, 19.564], [3.232, 9.712, 17.24], [3.419, 9.748, 19.362], [3.221, 6.207, 17.282], [0.412, 8.005, 15.641], [1.823, 10.102, 14.855], [2.161, 9.745, 20.943], [6.761, 4.439, 14.098], [8.671, 9.748, 19.363], [3.317, 2.751, 17.113], [1.007, 4.497, 21.377], [10.082, 0.997, 19.845], [7.411, 9.75, 20.945], [4.523, 0.959, 17.713], [10.15, 2.886, 15.821], [2.157, 6.245, 20.947], [9.796, 8.068, 17.615], [5.904, 0.848, 15.989], [0.929, 3.298, 12.095], [2.043, 4.514, 17.101], [0.51, 4.532, 16.101], [9.943, 9.82, 15.717], [8.367, 1.759, 12.19], [1.43, 6.339, 13.75], [6.809, 1.577, 12.856], [7.126, 6.442, 15.796], [9.577, 6.803, 12.675]]}, "run_times": ["melt and quench of 2 cells with the learned potential PET-MAD, 64 runs (153 atoms): 2,022 to 5,559 s each on 4 vCPUs (AMD EPYC, Intel Xeon).", "r²SCAN relaxation, 128 runs (153 atoms): 87 to 717 s each on 16 vCPUs (AMD EPYC, Intel Xeon).", "HSE06 single point, 4 runs (153 atoms): 352 to 826 s each on 16 vCPUs (AMD EPYC, Intel Xeon)."]}